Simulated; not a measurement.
{"formula": "BaNi4As2", "space_group": "R-3m", "property": "plasma frequency and Fermi velocity", "method": {"name": "r²SCAN", "program": "The DFT code and BoltzTraP2 26.3.1", "known_error": "In our tests on 28 metals, its plasma frequencies missed the measured ones by 13% in the median and were mostly too high, most of all in the magnets Fe and FeSn, at 1.7 and 2.6 times the measured."}, "notes": ["BoltzTraP2 interpolated the bands from 213 irreducible k-points. The sums over the Fermi surface are at 300 K, without spin–orbit coupling. The plasma frequency is Drude's, unscreened. All electrons are taken to have one mean free path λ, which isn't calculated. Correlations that make electrons heavier are left out."], "values": {"plasma_frequency_eV": 3.73, "rms_fermi_velocity_1e5_m_per_s": 4.07, "resistivity_times_mean_free_path_1e-16_ohm_m2": 15.6, "lowest_plasma_frequency_eV": 1.28, "highest_plasma_frequency_eV": 4.47, "resistivity_times_mean_free_path_along_best_axis_1e-16_ohm_m2": 11.1, "resistivity_times_mean_free_path_along_worst_axis_1e-16_ohm_m2": 81.8}, "structure": {"cell": {"a": 4.005, "c": 24.837}, "sites": [["Ba", "3a", 0, 0, 0], ["Ni", "6c", 0, 0, 0.1462], ["Ni", "6c", 0, 0, 0.4492], ["As", "6c", 0, 0, 0.24]], "relaxed_in": "r²SCAN", "starting_structure": "a calculated one from the Alexandria database"}, "ground_state": {"method": "r²SCAN", "program": "dft", "energy_above_hull_meV_per_atom": 58, "magnetic_order": "none"}, "notes_on_the_results": {"notes": ["The plasma frequency is 4.47 eV in the ab plane and 1.28 along c, with a root mean square of 3.73. On their own k-mesh, these sums have 0.53 states per eV and atom at the Fermi level.", "The resistivity times λ is 11.1 × 10⁻¹⁶ Ω m² in the ab plane and 81.8 along c, with a harmonic mean of 15.6."]}, "run_times": {"this_property": ["r²SCAN single point with band energies, 2 runs (7 atoms, 400 k-points): 21 s (bands at 80 k-points) and 36 s (bands at 213 k-points) on 4 vCPUs (Intel Xeon).", "r²SCAN single point with band energies (7 atoms, 400 k-points, bands at 320 k-points): 15 s on 16 vCPUs (Intel Xeon).", "BoltzTraP2, band interpolation and Boltzmann transport, 2 runs (7 atoms, 5 bands): 7 s (80 irreducible k-points) and 7 s (213 irreducible k-points) on 4 vCPUs (Intel Xeon).", "Together these used 8.7 vCPU-minutes."]}}